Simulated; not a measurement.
{"material": "amorphous SiO₂/largely crystalline HfO₂ with an oxide layer of 75% Dy and 25% Sn", "family": "dipole layers between amorphous silica and largely crystalline hafnia", "design": {"dopant": "Dy", "codopant": "Sn", "share": 25}, "added_cations_1e14_per_cm2": {"Dy": 5.44, "Sn": 1.81}, "method": "Learned potentials made this structure. NEP89 quenched the two films, and PET-MAD relaxed them, and then, with every mass set to 25 u, melted the middle of the stack at 5000 K, held it at 3200 K for 4.5 ps, cooled it to 1400 K in 9 ps and then to 100 K, and relaxed it. r²SCAN in our DFT code at 500 eV (PAW, Γ point, dipole correction) then relaxed it for up to 12 steps, towards 0.12 eV/Å. Atoms tagged 0 stayed where the potentials put them, and those tagged 2 moved as one body. The undoped stacks' and crystalline oxides' values were calculated beforehand in our DFT code, with the same PAW files. A threshold shift is the vacuum step of a blank, which is the same stack with a layer of HfO₂, less this stack's. The learned potential is poor for open 4f shells, so it melted Y in place of Dy, and only the DFT relaxation tells the two apart. There Dy is trivalent, with its 4f electrons held in the core, so their levels are left out of the gap.", "check_against_measurements": "This method missed its check: for six elements, differences between mean shifts were 0.32 V off, where 0.25 was allowed and predicting no change gives 0.44. That supports a large change's direction, and not its size. The other quantities are unchecked. Measured with Dy alone, in other stacks: about −0.25 V from a 1 nm cap, of which an unknown share reached the interface (Van Elshocht et al., Journal of Vacuum Science and Technology B 27, 209, 2009). No measured shift was compared for Sn.", "limits": "There is no silicon channel, gate metal or fixed charge, and the layer was put at the interface by hand. The potentials have no explicit long-range electrostatics. PET-MAD's energies favour large dipoles more than r²SCAN's do, so it probably exaggerates differences between layers. The slab's free faces can set its gap. The melt's height is fixed by an assumed volume for each oxide, which the added thickness mostly repeats.", "note": "This is one small glass. Its step scatters from glass to glass by 0.6 to 1.2 V, depending on the layer, so only the mean of many is a prediction. A state's shares are as our DFT code divides it among the atoms, and another division would give other shares.", "caution": "Some of these results are doubtful; see the notes after them.", "zero_of_the_shifts": "The blank only adds HfO₂ to HfO₂, which should shift nothing, yet its vacuum step lies 0.26 ± 0.05 V from that of the stack with no layer, for an unknown cause. So the zero of these shifts is unsure by about that much, and those from the blank were mostly more negative than the measured ones. This layer's mean shift is negative from the blank and positive from the stack with no layer, so the calculation doesn't show which way it moves a threshold.", "threshold_shift_of_all_cells_V": {"mean": -0.245, "standard_error": 0.073, "cells": 123, "mean_from_the_stack_with_no_layer": 0.01}, "r2SCAN": {"vacuum_step_hafnia_less_silica_eV": -0.035, "slab_gap_eV": 1.387, "highest_filled_state_shares": {"Si": 0.0, "O": 0.96, "Hf": 0.04, "Dy": 0.0, "Sn": 0.0}, "lowest_empty_state_shares": {"Si": 0.0, "O": 0.54, "Hf": 0.07, "Dy": 0.0, "Sn": 0.38}, "threshold_shift_V": -1.125, "largest_force_left_eV_per_angstrom": 0.259, "dopants": {"Dy": {"effective_coordination_number": 5.43, "oxygen_bond_angstrom": 2.284, "share_of_its_oxygens_on_Si": 0.45, "share_of_its_oxygens_on_Hf": 0.55}, "Sn": {"effective_coordination_number": 4.38, "oxygen_bond_angstrom": 2.035, "share_of_its_oxygens_on_Si": 0.12, "share_of_its_oxygens_on_Hf": 0.88}}, "Si_O_Si_bridges": 43, "oxygens_on_one_Si": 10, "O_O_bonds": 0}, "structure_from_the_learned_potentials": {"cell_angstrom": [10.5, 10.5, 30.0], "elements": "Si Si O O Si O Si O Si Si O O O O O O Si O O Si O O Si O O O O O Si O O O O Si O O Si Si O O Si O Si Si O O Si Si O O O O O O Si O O O O O O O Si O O Si O Si Si O O Si O O O O O O Hf O Hf O O O Hf O O O O O O O Hf O O Hf O O O Hf O Hf Hf Hf Hf O Hf O Hf Hf O Hf O O O O O Hf O O Hf Hf O O Hf Hf O O O O O O O O O Hf Hf O O O Hf O Hf Hf Dy Dy O Dy O O O Sn Sn O O O O O O Dy O Dy O O Dy", "tags": "010100001110000111011110010011111110011000011100010101100011100111101110222111122111211111221222111121221221211221212112212121111211122211211112111111111111111111111", "positions_angstrom": [[4.026, 0.804, 6.377], [8.65, 5.057, 10.094], [7.85, 9.579, 5.531], [7.78, 7.789, 12.19], [6.425, 9.243, 6.289], [7.815, 1.216, 8.745], [9.622, 6.257, 6.206], [5.628, 2.714, 9.024], [3.692, 8.487, 9.623], [3.532, 3.466, 12.102], [0.774, 6.241, 11.857], [0.784, 2.546, 5.686], [5.471, 4.987, 5.738], [0.204, 5.222, 5.506], [9.85, 6.064, 7.825], [4.445, 7.517, 8.512], [7.255, 2.564, 9.501], [2.422, 9.345, 9.09], [6.724, 6.075, 7.798], [5.686, 6.563, 8.981], [10.17, 4.493, 9.875], [3.466, 3.394, 10.412], [0.709, 4.874, 12.803], [9.876, 7.841, 5.859], [8.093, 5.905, 5.697], [4.79, 9.415, 10.403], [2.8, 4.302, 5.626], [1.184, 4.244, 7.699], [7.874, 7.858, 10.625], [7.863, 2.39, 11.021], [1.33, 6.474, 9.354], [1.723, 0.876, 10.262], [8.003, 4.849, 11.591], [4.577, 3.911, 9.355], [5.253, 5.281, 9.901], [3.598, 0.368, 7.911], [8.024, 10.09, 8.655], [1.499, 7.221, 10.813], [6.405, 7.41, 10.125], [4.524, 2.376, 6.221], [1.084, 0.961, 5.99], [5.212, 10.276, 5.905], [9.383, 9.387, 6.101], [0.382, 9.913, 14.205], [10.105, 3.684, 12.413], [3.54, 2.108, 12.985], [1.238, 4.073, 6.087], [2.177, 0.593, 8.699], [4.113, 4.438, 7.878], [5.914, 0.083, 12.594], [6.049, 7.687, 5.89], [3.118, 7.445, 10.779], [2.629, 0.649, 5.509], [8.243, 9.345, 10.064], [8.495, 3.382, 12.248], [6.734, 9.429, 7.891], [9.28, 9.691, 7.706], [1.032, 0.646, 7.577], [7.829, 4.048, 9.08], [2.185, 4.234, 12.557], [0.946, 8.75, 11.139], [10.432, 10.447, 5.408], [4.257, 4.004, 6.321], [0.145, 0.705, 15.212], [8.776, 6.669, 9.97], [1.682, 10.186, 11.511], [0.794, 0.216, 12.795], [0.467, 5.274, 8.719], [4.76, 9.578, 12.047], [9.021, 7.361, 16.768], [3.154, 10.014, 12.192], [6.55, 6.152, 6.204], [5.439, 9.887, 23.78], [7.905, 8.468, 22.438], [2.89, 10.011, 23.893], [8.033, 2.736, 16.768], [6.802, 8.378, 18.012], [0.059, 1.319, 21.847], [2.393, 2.855, 17.918], [10.413, 10.039, 23.936], [9.741, 1.464, 23.583], [5.421, 8.342, 21.714], [0.199, 8.338, 21.948], [4.158, 3.899, 17.666], [9.508, 4.802, 23.45], [7.215, 6.525, 14.554], [2.437, 0.941, 17.06], [9.222, 5.853, 19.228], [4.049, 9.244, 17.07], [0.186, 4.849, 21.826], [3.001, 6.668, 23.821], [7.929, 4.616, 22.266], [5.329, 1.308, 19.798], [0.505, 3.127, 23.73], [8.374, 6.494, 23.911], [6.661, 10.072, 22.21], [4.112, 5.958, 14.114], [0.298, 2.226, 17.836], [5.413, 5.039, 21.884], [2.465, 6.683, 18.37], [5.469, 1.412, 21.974], [5.596, 8.229, 19.666], [4.144, 8.35, 23.332], [1.834, 3.123, 22.204], [5.748, 10.224, 16.556], [2.657, 8.378, 21.917], [1.546, 10.074, 22.287], [2.456, 3.27, 15.786], [4.196, 1.164, 23.584], [10.326, 1.478, 19.645], [1.364, 2.973, 20.132], [9.566, 8.143, 23.488], [0.314, 6.554, 23.792], [1.4, 6.423, 20.131], [2.735, 4.916, 21.977], [4.328, 9.866, 19.643], [5.722, 1.854, 24.592], [7.61, 4.732, 19.745], [6.702, 10.248, 20.251], [8.592, 3.074, 24.292], [6.87, 6.442, 22.394], [6.898, 6.82, 16.491], [7.98, 0.984, 22.862], [9.169, 3.3, 19.934], [4.264, 5.051, 23.486], [3.817, 4.83, 15.754], [9.251, 0.233, 18.392], [5.886, 1.264, 17.834], [1.269, 0.005, 20.039], [3.42, 3.128, 23.655], [7.679, 0.119, 15.654], [1.582, 8.424, 18.098], [3.484, 1.719, 19.24], [5.493, 6.88, 23.768], [2.674, 1.26, 22.063], [1.628, 6.578, 22.223], [6.204, 3.29, 17.309], [4.947, 6.362, 16.568], [5.952, 4.407, 24.272], [6.962, 6.632, 20.352], [2.68, 10.096, 18.506], [7.78, 2.898, 13.551], [0.272, 4.74, 19.713], [6.782, 2.921, 23.352], [3.85, 7.932, 15.166], [2.56, 1.317, 14.915], [6.03, 8.533, 15.467], [0.309, 7.157, 15.468], [0.404, 5.444, 14.253], [1.69, 9.067, 14.741], [6.329, 3.123, 19.532], [9.056, 8.203, 18.702], [9.195, 1.187, 16.62], [4.15, 7.024, 19.262], [2.363, 6.512, 16.248], [1.543, 4.801, 18.143], [7.024, 5.116, 17.822], [9.683, 8.858, 14.187], [5.0, 8.23, 12.934], [5.916, 6.096, 12.862], [5.039, 4.015, 12.403], [7.438, 9.03, 13.915], [4.733, 0.714, 15.169], [5.466, 3.617, 15.414], [5.763, 2.129, 13.704]]}, "structure_after_r2SCAN": {"cell_angstrom": [10.5, 10.5, 30.0], "elements": "Si Si O O Si O Si O Si Si O O O O O O Si O O Si O O Si O O O O O Si O O O O Si O O Si Si O O Si O Si Si O O Si Si O O O O O O Si O O O O O O O Si O O Si O Si Si O O Si O O O O O O Hf O Hf O O O Hf O O O O O O O Hf O O Hf O O O Hf O Hf Hf Hf Hf O Hf O Hf Hf O Hf O O O O O Hf O O Hf Hf O O Hf Hf O O O O O O O O O Hf Hf O O O Hf O Hf Hf Dy Dy O Dy O O O Sn Sn O O O O O O Dy O Dy O O Dy", "tags": "010100001110000111011110010011111110011000011100010101100011100111101110222111122111211111221222111121221221211221212112212121111211122211211112111111111111111111111", "positions_angstrom": [[4.026, 0.804, 6.377], [8.607, 5.064, 10.056], [7.85, 9.579, 5.531], [7.649, 7.792, 12.173], [6.425, 9.243, 6.289], [7.815, 1.216, 8.745], [9.622, 6.257, 6.206], [5.628, 2.714, 9.024], [3.626, 8.502, 9.578], [3.357, 3.545, 11.973], [0.64, 6.338, 11.807], [0.784, 2.546, 5.686], [5.471, 4.987, 5.738], [0.204, 5.222, 5.506], [9.85, 6.064, 7.825], [4.389, 7.512, 8.494], [7.248, 2.559, 9.482], [2.357, 9.348, 9.044], [6.724, 6.075, 7.798], [5.653, 6.581, 8.953], [10.149, 4.529, 9.886], [3.373, 3.449, 10.305], [0.539, 4.953, 12.722], [9.876, 7.841, 5.859], [8.093, 5.905, 5.697], [4.676, 9.51, 10.33], [2.8, 4.302, 5.626], [1.184, 4.244, 7.699], [7.811, 7.866, 10.615], [7.787, 2.398, 11.023], [1.332, 6.486, 9.336], [1.708, 0.922, 10.231], [7.892, 4.87, 11.529], [4.581, 3.92, 9.336], [5.247, 5.297, 9.894], [3.598, 0.368, 7.911], [8.024, 10.09, 8.655], [1.431, 7.28, 10.772], [6.324, 7.466, 10.103], [4.524, 2.376, 6.221], [1.084, 0.961, 5.99], [5.212, 10.276, 5.905], [9.383, 9.387, 6.101], [0.071, 10.096, 14.028], [9.964, 3.726, 12.4], [3.351, 2.167, 12.8], [1.238, 4.073, 6.087], [2.177, 0.593, 8.699], [4.113, 4.438, 7.878], [5.767, 0.25, 12.497], [6.049, 7.687, 5.89], [3.061, 7.495, 10.779], [2.629, 0.649, 5.509], [8.215, 9.35, 10.072], [8.354, 3.428, 12.236], [6.734, 9.429, 7.891], [9.28, 9.691, 7.706], [1.032, 0.646, 7.577], [7.842, 4.023, 9.036], [2.017, 4.317, 12.44], [0.877, 8.814, 11.095], [10.432, 10.447, 5.408], [4.257, 4.004, 6.321], [-0.271, 0.893, 14.98], [8.692, 6.679, 9.938], [1.584, 10.259, 11.459], [0.649, 0.377, 12.668], [0.467, 5.274, 8.719], [4.632, 9.725, 11.953], [8.625, 7.686, 16.409], [3.027, 10.065, 12.196], [6.55, 6.152, 6.204], [4.821, 10.291, 23.536], [7.287, 8.872, 22.194], [2.271, 10.415, 23.649], [7.498, 2.811, 16.632], [6.506, 8.666, 17.885], [-0.577, 1.692, 21.577], [1.861, 3.183, 17.575], [9.794, 10.443, 23.692], [9.123, 1.868, 23.34], [4.805, 8.74, 21.448], [-0.436, 8.744, 21.676], [3.583, 4.264, 17.419], [8.89, 5.206, 23.207], [6.81, 6.575, 14.417], [1.959, 1.197, 16.792], [8.726, 6.727, 19.061], [3.694, 9.463, 16.985], [-0.436, 5.261, 21.552], [2.382, 7.072, 23.577], [7.311, 5.02, 22.023], [4.639, 1.646, 19.605], [-0.114, 3.531, 23.486], [7.756, 6.898, 23.667], [6.042, 10.476, 21.966], [3.77, 6.208, 13.843], [-0.339, 2.319, 17.562], [4.827, 5.404, 21.613], [1.964, 6.933, 18.115], [4.85, 1.816, 21.731], [5.031, 8.62, 19.435], [3.526, 8.755, 23.088], [1.216, 3.527, 21.96], [5.349, 10.464, 16.401], [2.039, 8.782, 21.674], [0.927, 10.478, 22.043], [2.036, 3.48, 15.483], [3.578, 1.568, 23.34], [9.868, 1.803, 19.479], [0.645, 3.352, 19.859], [8.948, 8.547, 23.244], [-0.304, 6.958, 23.548], [0.908, 6.772, 19.859], [2.116, 5.32, 21.733], [3.667, 10.244, 19.497], [5.103, 2.259, 24.348], [6.854, 5.083, 19.618], [6.083, 10.625, 19.978], [7.973, 3.478, 24.048], [6.252, 6.847, 22.15], [6.453, 6.984, 16.271], [7.362, 1.388, 22.618], [8.516, 3.931, 19.558], [3.645, 5.456, 23.242], [3.383, 5.059, 15.443], [8.856, 0.063, 18.129], [5.26, 1.552, 17.645], [0.706, 0.365, 19.754], [2.802, 3.532, 23.411], [7.279, 0.31, 15.458], [1.001, 8.663, 17.795], [2.834, 2.11, 18.98], [4.874, 7.284, 23.524], [2.056, 1.664, 21.819], [1.009, 6.982, 21.979], [5.729, 3.514, 17.134], [4.54, 6.581, 16.3], [5.334, 4.811, 24.028], [6.33, 7.032, 20.103], [2.13, 10.352, 18.226], [7.616, 2.947, 13.533], [-0.375, 5.238, 19.448], [6.163, 3.325, 23.109], [3.538, 8.15, 14.927], [2.215, 1.496, 14.639], [5.697, 8.736, 15.363], [-0.01, 7.357, 15.203], [0.202, 5.547, 14.157], [1.36, 9.262, 14.617], [5.678, 3.487, 19.346], [8.544, 8.541, 18.19], [8.769, 1.344, 16.36], [3.619, 7.38, 18.999], [2.017, 6.753, 16.003], [0.878, 5.097, 17.856], [6.597, 5.348, 17.63], [9.388, 9.038, 13.943], [4.94, 8.396, 12.835], [5.65, 6.231, 12.632], [4.842, 4.113, 12.344], [7.114, 9.173, 13.755], [4.343, 0.826, 14.965], [5.021, 3.776, 15.253], [5.539, 2.274, 13.627]]}, "notes_on_the_results": {"known_limit": "Where our DFT code holds a lanthanide's 4f shell in the core, it uses pslibrary's PAW files with an added f projector. That projector was set by agreement with VASP, so a repeat in VASP isn't wholly independent. "}, "run_times": ["melt and quench of 2 cells with the learned potential PET-MAD, 64 runs (165 atoms): 2,145 to 5,283 s each on 4 vCPUs (AMD EPYC, Intel Xeon).", "r²SCAN relaxation in our DFT code, 126 runs (165 atoms): 118 to 1,327 s each on 16 vCPUs (AMD EPYC, Intel Xeon).", "HSE06 single point in our DFT code, 4 runs (165 atoms): 868 to 1,175 s each on 16 vCPUs (AMD EPYC, Intel Xeon)."]}